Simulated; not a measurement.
{"formula": "WSe2", "space_group": "P6_3/mmc", "property": "point defect", "of": {"defect": "interstitial Ni"}, "method": {"name": "r²SCAN+rVV10 supercell at one k-point, searched from several starting structures in PBEsol, corrected for its size, and set against HSE06's band edges, with the energies of the states that are stable or nearly so from a larger supercell of 114 atoms", "program": "VASP 6.6.1, with our DFT code for the band edges and the permittivity, and pydefect 0.10.1 for the correction", "known_error": "Twenty-nine levels of Ti to Cu, nearly all in tetrahedral semiconductors, were 0.2 eV from measured ones on average, but both in gaps of over 3.5 eV were 0.8 too high; formation energies were 0.5 eV off for Schottky and Frenkel pairs, nearly all in halides, and a like calculation of neutral oxygen vacancies was 0.8 eV off; those tests had no larger supercell."}, "notes": ["Charges from +4 to 0 were calculated, in a supercell of 54 atoms whose images lie 9.9 Å apart. There, at one mean-value k-point, away from Γ, VASP relaxed 24 defect structures with PBEsol, and then, with r²SCAN+rVV10, the best at each charge that the defect held. A relaxation stops, often at its first step in the second functional, once it is predicted to gain under 4 meV more in the first or 8 meV in the second, and that gain is counted. One that runs out of steps may have up to 50 meV left. The size correction (after Kumagai and Oba) uses a static permittivity of 6.4 to 14.6 by axis.", "The remaining notes are on the crystal's structure and ground state.", "The gap in r²SCAN+rVV10 is typically 20 to 30% too narrow, by our tests."], "caution": "Some of these results are doubtful; see the notes after them.", "structure": {"cell": {"a": 3.3, "c": 13.149}, "sites": [["W", "2c", "1/3", "2/3", 0.25], ["Se", "4f", "1/3", "2/3", 0.6233]], "relaxed_in": "r²SCAN+rVV10", "starting_structure": "a measured one from the Crystallography Open Database"}, "values": {"host_band_gap_eV": 1.5, "stable_charges": [1, 0], "further_charges_may_be_stable": true, "transition_levels": [{"charges": "+1/0", "above_valence_band_eV": 0.16, "below_conduction_band_eV": 1.34}], "formation_energy_with_fermi_level_at_valence_band_top_eV": {"+2": 1.39, "+1": 0.95, "0": 1.11}, "formation_energy_with_fermi_level_in_mid_gap_eV": 1.11, "growth_for_these_energies": {"favours_the_defect": "most", "chemical_potentials_from_elements_at_0_K_eV": {"Ni": 0.0}, "in_equilibrium_with": ["elemental Ni"]}, "unpaired_electrons": {"+1": 1, "0": 0}, "capture_of_a_carrier": {"charge_before": 1, "captures": "electron", "zero_phonon_line_eV": 1.34, "relaxation_energy_eV": 0.03, "mean_phonon_energy_meV": null, "huang_rhys_factor": null, "classical_barrier_to_nonradiative_capture_eV": null, "emission_peak_if_radiative_eV": 1.32, "emission_width_at_300_K_eV": 0.09}}, "ground_state": {"method": "r²SCAN+rVV10", "program": "our DFT code", "energy_above_hull_meV_per_atom": 0, "magnetic_order": "none"}, "notes_on_the_results": {"notes": ["Aligned by the mean electrostatic potential, HSE06's valence-band top lies 0.18 eV below r²SCAN+rVV10's, and its conduction-band bottom 0.20 eV above r²SCAN+rVV10's, whose gap is 1.12 eV with the supercell's settings. These values leave out spin–orbit coupling, which narrows the ground state's gap by 0.08 eV. Unless it is said below, a deep level stays put while those edges move, so its depth changes by that edge's shift.", "With r²SCAN+rVV10, VASP also relaxed the states that are stable or nearly so in a larger supercell, of 114 atoms whose images lie 14.4 Å apart, and corrected them likewise. That changed their energies by +0.04 eV at +1 and −0.02 eV at 0. The results include those changes, while the structures, the relaxation that follows a capture and any other state's energy are the first cell's. Counting from the valence-band top, the first cell alone gave (+1/0) at 0.21 eV.", "At a charge of +1, with one unpaired electron and 39% of the atoms' spin on one Ni, it has 4 Se at 2.25 Å and 1 W at 2.69 Å. At a charge of 0, it has 4 Se at 2.24 to 2.27 Å and 1 W at 2.65 Å.", "At a charge of +1 the defect can capture an electron from the conduction-band bottom, which frees 1.34 eV. The atoms then move, by 1.2 amu^½ Å in mass-weighted distance, and give 0.03 eV to phonons, so the emission peaks at 1.32 eV. They relax too little within the cell for the phonons' energy to be told from noise, but by a classical estimate the band is 0.09 eV wide at half its height at 300 K. As it came, that energy is 27 meV, for a Huang–Rhys factor of 1.0, which is only for information. The two states' parabolas cross 16.0 eV up, which is the classical barrier to capture without light. Any error in HSE06's gap passes into these energies. This isn't the light of a transition within Ni's own d or f shells, which wasn't calculated. With so little relaxation the barrier can't be told from noise either. In our tests in GaN, this method's emission peaks were 0.15 to 0.9 eV too low.", "Where Ni has a partly filled d or f shell, its levels are less sure, since r²SCAN misplaces such a shell. No run was made at a negative charge, since the search stops where PBEsol shows no level of the defect's own for more electrons, so such a state isn't ruled out.", "At a charge of +2, where it isn't stable, the last carriers may be the band's own, which only so small a cell holds near the defect. The level (+1/0) lies inside r²SCAN's own valence band, and would leave the gap if it moved with that edge to HSE06's. Only its likeliest places were calculated, so a lower one may have been missed. Only the nearest neighbours are listed, so longer bonds may be left out.", "The functionals r²SCAN+rVV10 and HSE06 agree that this defect can turn positive (a donor level), and that it is stable at a charge of +1 and 0. A level counts here however deep it is, and needn't dope the crystal. Further charges may be stable in each. The one level that can be compared is (+1/0): r²SCAN+rVV10 and HSE06 put it 11% and 37% of the way up their gaps, and differ by 26% of the gap. These results aren't independent: the hybrid starts from r²SCAN+rVV10's structures and spins and tries no other charge, and r²SCAN+rVV10 takes HSE06's band edges. The defect wasn't calculated in DD-RSH-CAM.", "Across a series of dopants between the atoms in this crystal, r²SCAN+rVV10, HSE06 and DD-RSH-CAM mostly agree on the trend of the levels that all three give as values. Among 8 dopants, 18 pairs of those levels have the same charges and lie at least 5% of the gap apart in some functional, and all three put 17 of these pairs in the same order. That leaves out any level that one of them doesn't settle, on which they may agree less. On whether a dopant can turn positive, negative, both or neither anywhere in the gap, they agree for 10 of the 11 whose stable charges all three give."]}, "run_times": {"this_property": ["Our DFT code, r²SCAN single point, 2 runs (6 atoms): 4 s (363 k-points) and 6 s (98 k-points) on 4 vCPUs.", "Our DFT code, r²SCAN single point with band energies, 3 runs (6 atoms): from 4 s (98 k-points, bands at 27 k-points) to 15 s (243 k-points, bands at 4 k-points) on 4 vCPUs, summing to 28 s.", "Our DFT code, HSE06 single point with band energies (6 atoms, 128 k-points, bands at 3 k-points): 21 s on 16 vCPUs (AMD EPYC).", "Our DFT code, r²SCAN DFPT Γ-point phonons, permittivity and Born charges with their ground state (6 atoms, 128 k-points, further k-points of its own for the field's response): 44 s on 4 vCPUs (AMD EPYC 9R45).", "pydefect, finite-size charge corrections, 24 runs: 2 to 3 s each on 4 vCPUs (AMD EPYC), summing to 54 s.", "Its runs, timed or not, include those on the perfect crystal, and any on an element, but not those behind its hull of competing phases."]}}